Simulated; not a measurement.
{"fragment": "cyclo[C(C)CCC(C)CHCH]", "formula": "C8H2", "face": "Ru(10-15)", "about": "Part of a network of reactions for the thermal atomic layer deposition of Ru on itself. The slab was cut from the crystal at rev-vdW-DF2's lattice (a = 2.711, c = 4.276 Å), and is 7.2 Å thick, with its lowest 50% of atoms held. It has narrow (0001) terraces, between steps of both close-packed sorts. In rev-vdW-DF2's tests of this slab with Cl, CO and an adatom, a finer k-mesh than the energies' moved an energy of adsorption by up to 0.01 eV (0.6%), a wider cell (where the site was the same) by 0.01 eV (0.6%), and more held layers by 0.13 eV (7.0%), where the percentages are of those energies' mean size.", "method": "Plane-wave PAW DFT. rev-vdW-DF2 made the structures and vibrations, from starts that learned potentials proposed, and r²SCAN+rVV10, optB88-vdW and RPBE are single points on those structures. optB88-vdW is close kin to rev-vdW-DF2, so their agreement shows little, and RPBE has no dispersion, so it binds large fragments too weakly. A star marks what is adsorbed. Each fragment is alone in its cell on a clean face, where a film that grows is crowded and rough. Energies are electronic, with no zero-point energy unless they say so. The slab is Ru80, with its lowest 40 atoms held, in a cell of 1.35 nm² by 22.5 Å, with a dipole correction. Its k-mesh is 2×2 shifted for structures and 3×3 for energies, which are extrapolated from a Gaussian smearing of 0.2 eV. Each energy had a search for lower electronic states. rev-vdW-DF2's also tested for a magnet, and the other methods have spin only where it found one. Free molecules and solids were relaxed in rev-vdW-DF2 too, in cells and meshes of their own, and each method has one cutoff for them and the slab. Atoms count as bonded within 1.22 times the sum of their covalent radii plus 0.1 Å, and hollows of different stacking aren't told apart. Wavenumbers are with the slab held still, so by the reduced mass the stretch of a bond to one of its atoms is too low, by up to about half where that atom is much the lighter.", "search": "The learned potential PET-MAD relaxed 112 starts, which were made by docking it at random sites. It then tried 96 changes to the lowest. Another learned potential relaxed 144 more starts. DFT relaxed 5 of the proposed structures.", "known_errors": ["Against 9 binding energies of H, O and small molecules on Ru, Rh and Ir, derived from measurements, the mean absolute error was 0.33 eV (29% of the mean size) in rev-vdW-DF2, 0.49 (43%) in r²SCAN+rVV10, 0.33 (29%) in optB88-vdW and 0.29 (25%) in RPBE. In rev-vdW-DF2, all of them were too strong. RPBE's error is mostly that of NH₃ and two alkanes, which it binds too weakly or not at all. In rev-vdW-DF2, 7 differences between them of over 0.2 eV (0.61 on average) were 25% off, and 100% had the right sign. So rev-vdW-DF2 missed our pass mark (0.2 eV and 25%, with differences under 50% off and 85% right in sign). Trends between faces are barely tested. No measured case had a halogen, a precursor or a large ligand, or was on Mo or a compound.", "A random 75 early fragments were searched again, about three times as hard and from another seed. In rev-vdW-DF2 that found a state over 0.1 eV lower (3% of a mean formation energy) in 6 of them, by at most 0.8 eV. The larger ones among them had had about 50 to 65 starts on PET-MAD, where later ones have 112."], "first_starts_that_became_something_else_on_PET-MAD": {"cyclo[C(C)CCCCHCH]* + C*": 2, "[C][C]1[C][C]2[C][C]2[CH][CH]1*": 2, "cyclo[C(C)CCC(C)CCH]* + H*": 2, "[C]1[C][C]2[C][C][C]1[CH][CH]2*": 1, "others": 3}, "formation_energy_eV": {"reaction": "8 CH4(g) → cyclo[C(C)CCC(C)CHCH]* + 15 H2(g)", "rev-vdW-DF2": 8.89, "r²SCAN+rVV10": 9.9, "optB88-vdW": 9.33, "RPBE": 11.87, "range": "2.98 eV, 30% of their mean size (1.01 eV without RPBE)", "signs": "agree"}, "in_rev-vdW-DF2": {"bonded": "C to 4 Ru (×2); C to 2 Ru (×4); C to 1 Ru (×2)", "bonds_to_the_slab_Å": {"C1–Ru(s)": [2.06, 2.17, 2.29, 2.33], "C2–Ru(s)": [2.35, 2.45], "C3–Ru(s)": [2.05, 2.16], "C4–Ru(s)": [2.04, 2.16], "C5–Ru(s)": [2.35, 2.45], "C6–Ru(s)": [2.06, 2.18, 2.28, 2.33], "C7–Ru(s)": [2.19], "C9–Ru(s)": [2.19]}, "own_bonds_Å": {"C1–C2": 1.47, "C2–C3": 1.44, "C3–C4": 1.42, "C4–C5": 1.44, "C5–C6": 1.47, "C5–C7": 1.48, "C2–C9": 1.48, "C7–C9": 1.47}, "bader_charge_e": -1.88, "bader_charges_e": {"C1": -0.54, "C2": -0.02, "C3": -0.33, "C4": -0.33, "C5": -0.02, "C6": -0.54, "C7": -0.12, "C9": -0.12}, "work_function_eV": {"clean": 4.87, "with_it": 4.61}, "d_band_centre_of_the_bonded_atoms_when_clean_eV": -1.44, "largest_move_of_a_slab_atom_Å": 0.2, "wavenumbers_cm-1": "151 227 250 313 340 367 386 401 450 459 506 519 577 587 611 702 759 791 797 956 976 1084 1117 1120 1217 1263 1301 1320 3040 3050", "poses_and_their_eV_above_it_on_the_structures_mesh": [["C to 4 Ru (×2); C to 2 Ru (×4); C to 1 Ru (×2)", 0.0], ["C to 3 Ru (×2); C to 1 Ru (×4); C to 2 Ru (×2)", 0.13], ["C to 3 Ru (×2); C to 1 Ru (×4); C to 2 Ru (×2)", 0.21], ["C to 3 Ru; C to 1 Ru (×4); C to 2 Ru (×3)", 0.27], ["C to 3 Ru; C to 1 Ru; C to 2 Ru (×3)", 0.65]], "structure_Å": "C1 0.00 0.00 0.27; C2 -0.50 1.21 0.94; C3 -1.66 1.89 0.42; C4 -1.81 3.31 0.42; C5 -0.83 4.22 0.94; C6 -0.60 5.51 0.26; C7 0.25 3.55 1.70; H8 0.75 4.12 2.49; C9 0.40 2.10 1.70; H10 1.02 1.65 2.49; Ru(s) -0.82 1.31 -1.49; Ru(s) -0.59 -1.33 -1.35; Ru(s) 1.56 1.63 -0.10; Ru(s) 1.69 -1.12 -0.09; Ru(s) -3.35 2.43 -0.60; Ru(s) -1.12 4.07 -1.48; Ru(s) 1.28 4.26 -0.10; Ru(s) -1.46 6.69 -1.35; Ru(s) 0.81 6.97 -0.09"}, "run_times": ["a search for a fragment's poses with the learned potential PET-MAD (90 atoms): 673 s on 16 vCPUs (AMD EPYC).", "relaxations with a learned potential, and not DFT (90 atoms): 16 s on one shared H100.", "rev-vdW-DF2 relaxation of a slab, 6 runs (80 to 90 atoms): 45 to 440 s each on 16 vCPUs (AMD EPYC, Intel Xeon).", "rev-vdW-DF2 single point on a slab, with a search for lower electronic states, 3 runs (80 to 90 atoms): 29 to 935 s each on 16 vCPUs (AMD EPYC, Intel Xeon).", "r²SCAN+rVV10 single point on a slab, with a search for lower electronic states, 2 runs (80 to 90 atoms): 156 to 372 s each on 16 vCPUs (AMD EPYC, Intel Xeon).", "optB88-vdW single point on a slab, with a search for lower electronic states, 2 runs (80 to 90 atoms): 54 to 62 s each on 16 vCPUs (AMD EPYC).", "RPBE single point on a slab, with a search for lower electronic states, 2 runs (80 to 90 atoms): 37 to 55 s each on 16 vCPUs (AMD EPYC).", "rev-vdW-DF2 force constants of an adsorbate by finite differences in the DFT code, 2 runs (90 atoms): 1,179 to 1,193 s each on 16 vCPUs (Intel Xeon)."]}